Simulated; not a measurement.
{"formula": "La2MnPt3Ga4", "space_group": "P-4m2", "property": "orbital make-up of the electronic states", "method": {"name": "r²SCAN, with Löwdin's projections of the states", "program": "our DFT code", "known_error": "In our tests on 61 crystals, our DFT code and VASP agreed within 0.05 eV on a centre and 1 point on a share nine times in ten, but another choice of orbitals often changes a share by 10 to 60% of itself, and typically moves a centre by 0.1 eV, or by 0.3 for an early metal's d and 0.7 for a metal's p."}, "notes": ["Our DFT code projects the states on free atoms' orbitals, made orthogonal by Löwdin's method, and our own script averages over energy, so counts and shares are approximate.", "A shell's centre is the mean energy of the middle 80% of its filled states, over all its element's atoms, and its marks are the means around their 10% and 90% points. Its count includes its share of the bonds, so a formally empty shell has one too.", "Energies are from the Fermi level, and states are counted down to −12 eV, or −17 for La 5d, Ga 4s and Ga 4p. A shell may have gaps between its marks, so its centre is a mean and needn't be a level. Weight in a distant band can pull a mark far out, and the centre too.", "Densities of states are of both spins, and are converged to about 5%, except beside narrow peaks and in dips. Those at the Fermi level are averaged over about 0.1 eV, so beside a steep edge they take in its tail.", "The rest of the states lies in shells that aren't named, such as most elements' outer s, or in no orbital, as between the atoms. Most metals' empty p shells aren't projected on, so their neighbours' counts and shares take in part of that weight.", "The d shell of La is wide enough to take in part of the neighbours' states, so its weight in the filled states and at the Fermi level can be too high.", "The f shell of La is empty in the free atom, so its count is mixed in from other states, and its weight in the filled states and at the Fermi level depends much on the projection.", "These states are calculated without spin–orbit coupling, which would split Pt 5d.", "The remaining notes are on the crystal's structure and ground state.", "r²SCAN can give a metal moments that are too large, or that the real one lacks, and can choose the wrong order."], "values": {"filled_shells": {"La 5d": {"electrons_per_atom": 2.1, "centre_eV": -2.56, "lower_mark_eV": -6.9, "upper_mark_eV": -0.2}, "La 4f": {"electrons_per_atom": 0.2, "centre_eV": -1.88, "lower_mark_eV": -4.8, "upper_mark_eV": -0.2}, "Mn 3d": {"electrons_per_atom": 5.5, "centre_eV": -3.17, "lower_mark_eV": -4.4, "upper_mark_eV": -1.3}, "Pt 5d": {"electrons_per_atom": 8.9, "centre_eV": -3.55, "lower_mark_eV": -5.0, "upper_mark_eV": -2.1}, "Ga 4s": {"electrons_per_atom": 1.2, "centre_eV": -6.63, "lower_mark_eV": -8.8, "upper_mark_eV": -1.6}, "Ga 4p": {"electrons_per_atom": 2.2, "centre_eV": -2.9, "lower_mark_eV": -6.4, "upper_mark_eV": -0.3}}, "states_at_the_fermi_level_per_eV_per_atom": 0.62, "mean_states_per_eV_per_atom_in_ranges_from_the_fermi_level": {"−1.5 to 0 eV": 0.55, "−0.3 to 0 eV": 0.65, "0 to 0.3 eV": 0.55, "0 to 1.5 eV": 0.52}, "shares_at_the_fermi_level_percent": {"Ga 4p": 37, "La 5d": 28, "Pt 5d": 14, "Mn 3d": 8, "La 4f": 3, "Ga 4s": 3, "the rest": 7}, "states_at_the_fermi_level_per_eV_per_atom_of_its_element": {"La 5d": 0.87, "La 4f": 0.098, "Mn 3d": 0.52, "Pt 5d": 0.29, "Ga 4s": 0.039, "Ga 4p": 0.58}}, "structure": {"cell": {"a": 4.274, "c": 10.754}, "sites": [["La", "2g", 0, 0.5, 0.2557], ["Mn", "1a", 0, 0, 0], ["Pt", "1b", 0.5, 0.5, 0], ["Pt", "2g", 0, 0.5, 0.6297], ["Ga", "1c", 0.5, 0.5, 0.5], ["Ga", "1d", 0, 0, 0.5], ["Ga", "2g", 0, 0.5, 0.8645]], "relaxed_in": "r²SCAN", "starting_structure": "a calculated one from the Alexandria database"}, "ground_state": {"method": "r²SCAN", "program": "our DFT code", "energy_above_hull_meV_per_atom": 23, "magnetic_order": "antiferromagnetic"}, "notes_on_the_results": {"notes": ["Within 1.5 eV of the Fermi level the density of states, per eV and atom and averaged over about 0.1 eV, is highest (0.82) at the upper end of that range. Within 1.5 eV of the Fermi level it is lowest (0.34) at the lower end of that range."]}, "run_times": {"this_property": ["Our DFT code, r²SCAN single point with density of states (20 atoms, 128 k-points, 720-point k-mesh for the density of states, spin-polarised): 3.8 min on 16 vCPUs (AMD EPYC)."]}}